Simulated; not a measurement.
{"formula": "PdO", "space_group": "P4_2/mmc", "property": "Seebeck coefficient against doping and temperature", "of": {"carriers": "electrons"}, "method": {"name": "Boltzmann equation at a constant relaxation time, on HSE06's bands with spin–orbit coupling", "program": "The DFT code and BoltzTraP2 26.3.1", "known_error": "In our tests on five undoped semimetals at 300 K, it had the wrong sign in two, and missed the measured coefficients by 8 to 79 μV/K, while it gave another, Fe₂VAl, a false gap of about 1 eV. In later tests with the DFT code on ScAs and WSi₂, whose bands overlap by over 1 eV, it had the right signs, and missed their small coefficients by up to 7 μV/K. Our only test on a doped crystal whose bands overlap by over 0.1 eV in r²SCAN was Cu₃SbSe₄, which is really a semiconductor, and there it missed measured coefficients by up to 370 μV/K. Our tests had bands that were fitted to HSE06's levels at fewer k-points."}, "notes": ["Each mass is that of one parabolic band with as many electrons and the same conductivity or Seebeck coefficient. Those are of the electrons alone, and count the undoped crystal's own among them.", "The values without an axis are for grains of all orientations side by side.", "While one sign of carrier conducts, the coefficient depends on how the relaxation time changes with energy, and not on its length. The second set of values has scattering in proportion to the density of states, which in doped crystals missed measurements by more, nearly always falling short, and sometimes had the wrong sign.", "Doping only moves the Fermi level in the static crystal's bands, which is crude at 10²¹ per cm³. Phonon drag and polarons are left out, and whether the crystal can be so doped or so heated isn't calculated."], "caution": "Some of these results are doubtful; see the notes after them.", "structure": {"cell": {"a": 3.054, "c": 5.365}, "sites": [["Pd", "2c", 0, 0.5, 0], ["O", "2e", 0, 0, 0.25]], "relaxed_in": "r²SCAN", "starting_structure": "a measured one from the Crystallography Open Database"}, "values": {"net_doping_per_cm3": [1e+18, 1e+19, 1e+20, 1e+21], "seebeck_coefficient_microvolt_per_K": {"300 K": [-545, -348, -162, -41], "600 K": [-629, -433, -240, -80], "900 K": [-240, -471, -289, -117]}, "seebeck_coefficient_with_scattering_by_density_of_states_microvolt_per_K": {"300 K": [-504, -308, -130, -28], "600 K": [-589, -394, -203, -55], "900 K": [-219, -429, -247, -78]}, "seebeck_coefficient_by_axis_microvolt_per_K": {"a": {"300 K": [-546, -349, -163, -43], "600 K": [-630, -436, -242, -83], "900 K": [-67, -465, -292, -122]}, "c": {"300 K": [-544, -346, -161, -40], "600 K": [-628, -431, -238, -78], "900 K": [-486, -477, -286, -113]}}, "conductivity_over_relaxation_time_1e18_per_ohm_m_s": {"300 K": [0.021, 0.21, 2.1, 21], "600 K": [0.021, 0.21, 2.1, 21], "900 K": [0.046, 0.22, 2.1, 21]}, "conductivity_over_relaxation_time_by_axis_1e18_per_ohm_m_s": {"a": {"300 K": [0.015, 0.15, 1.5, 16], "600 K": [0.015, 0.15, 1.5, 16], "900 K": [0.04, 0.16, 1.5, 16]}, "c": {"300 K": [0.033, 0.33, 3.3, 33], "600 K": [0.033, 0.33, 3.3, 32], "900 K": [0.057, 0.33, 3.3, 32]}}, "undoped_seebeck_coefficient_microvolt_per_K": {"600 K": 106, "900 K": 65}, "undoped_seebeck_coefficient_with_scattering_by_density_of_states_microvolt_per_K": {"600 K": 237, "900 K": 51}, "undoped_seebeck_coefficient_by_axis_microvolt_per_K": {"a": {"600 K": 344, "900 K": 249}, "c": {"600 K": -397, "900 K": -316}}, "undoped_conductivity_over_relaxation_time_1e18_per_ohm_m_s": {"600 K": 0.0014, "900 K": 0.041}, "undoped_conductivity_over_relaxation_time_by_axis_1e18_per_ohm_m_s": {"a": {"600 K": 0.0014, "900 K": 0.042}, "c": {"600 K": 0.0014, "900 K": 0.041}}, "undoped_carriers_of_each_sign_per_cm3": {"600 K": 2.9e+16, "900 K": 9e+17}, "fermi_level_above_the_conduction_band_bottom_eV": {"300 K": [-0.1, -0.04, 0.04, 0.25], "600 K": [-0.25, -0.13, 0.0, 0.24], "900 K": [-0.39, -0.24, -0.05, 0.23]}, "conductivity_mass_in_electron_masses": {"300 K": [1.4, 1.4, 1.3, 1.3], "600 K": [1.3, 1.3, 1.3, 1.3], "900 K": [1.3, 1.3, 1.3, 1.3]}, "seebeck_mass_in_electron_masses": {"300 K": [1.5, 1.5, 1.5, 1.4], "600 K": [1.5, 1.5, 1.4, 1.4], "900 K": [1.4, 1.4, 1.4, 1.5]}, "highest_power_factor_over_relaxation_time_1e10_W_per_m_K2_s": {"300 K": 5.7, "600 K": 15, "900 K": 29}, "doping_at_that_power_factor_per_cm3": {"300 K": 2e+20, "600 K": 4e+20, "900 K": 1e+21}, "seebeck_coefficient_at_that_power_factor_microvolt_per_K": {"300 K": -130, "600 K": -135, "900 K": -117}, "gap_of_these_bands_eV": 0.84}, "ground_state": {"method": "r²SCAN", "program": "dft", "energy_above_hull_meV_per_atom": 0, "magnetic_order": "none"}, "notes_on_the_results": {"notes": ["HSE06's levels were calculated at every k-point. A rough fit to them, from r²SCAN's bands, served only to choose the first of those k-points.", "The bands have a gap of 0.84 eV, against an overlap of 0.26 eV in r²SCAN with spin–orbit coupling.", "Within 0.3 eV of their bottom, the conduction bands have minima at M (one valley). Valleys with a barrier of under 15 meV between them count as one. Where two bands cross, the interpolation can make the crossing look like a valley.", "The sums count the calculated bands' states within 1.2 eV of the band edges, with BoltzTraP2's limit on the Fermi function's argument (fd._FD_XMAX) set to 60. For the second set, our script finds the mean squared velocity at each energy in bins of 0.005 meV, on up to eight randomly shifted k-meshes.", "BoltzTraP2 interpolated the bands from 150 k-points that symmetry leaves distinct, and misses further points near the edges by about 1 meV. As a check, the sums were repeated with those further points in the interpolation, with other random shifts. That changes the given tables of Seebeck coefficients and conductivities by 1% or less, with a coefficient's size taken as at least 86 μV/K and at most 500.", "If the real crystal has a gap, even HSE06 may leave it too narrow or closed, since the structure was relaxed without one, which can move the bonds that set it.", "The undoped crystal's own electrons and holes change the coefficient by 10 μV/K or more up to 10¹⁹ per cm³ at 900 K, and the second set's often at heavier doping and lower temperature too. Those values hang on the gap, and on giving electrons and holes the same relaxation time.", "The undoped values hang on the gap, and the coefficient above all on the assumption that electrons and holes have the same relaxation time. At 600 K they hold only for a perfect crystal, since a real one's defects can outnumber so few carriers. At 300 K so few carriers cross the gap that they aren't given.", "The highest power factor is sought among the dopings of 10¹⁷ to 10²¹ per cm³ that give the coefficient the carriers' own sign, and leave the Fermi level within 0.5 eV of the gap. At 900 K it is still rising at one of those limits.", "The remaining notes are on the crystal's structure and ground state.", "The ground state's bands, in r²SCAN, touch or overlap only slightly, and that functional can close a real gap."]}, "run_times": {"this_property": ["r²SCAN+SOC single point with band energies, 4 runs (4 atoms, 980 k-points): from 8 s (bands at 84 k-points) to 11 s (bands at 249 k-points) on 16 vCPUs (AMD EPYC), summing to 37 s.", "r²SCAN+SOC single point with band energies, 2 runs (4 atoms, 980 k-points): 11 s (bands at 4 k-points) and 17 s (bands at 24 k-points) on 4 vCPUs (AMD EPYC).", "Gaussian-process model of a hybrid's correction to the bands, 5 runs: 1 to 2 s each on 4 vCPUs (AMD EPYC), summing to 8 s.", "HSE06+SOC single point with band energies, 5 runs (4 atoms, 128 k-points, light settings): from 26 s (bands at 20 k-points) to 83 s (bands at 211 k-points) on 16 vCPUs, summing to 3.4 min.", "BoltzTraP2, band interpolation and Boltzmann transport, 2 runs (4 atoms, 3 bands): 9 s (174 irreducible k-points) and 12 s (150 irreducible k-points) on 4 vCPUs (Intel Xeon).", "BoltzTraP2, band interpolation and search for valleys (4 atoms, 3 bands, 150 irreducible k-points): 4 s on 4 vCPUs (Intel Xeon).", "Together these used 68 vCPU-minutes."]}}